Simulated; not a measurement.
{"formula": "Fe2Al", "space_group": "I4/mmm", "property": "orbital make-up of the electronic states", "method": {"name": "r²SCAN, with Löwdin's projections of the states", "program": "our DFT code", "known_error": "In our tests on 61 crystals, our DFT code and VASP agreed within 0.05 eV on a centre and 1 point on a share nine times in ten, but another choice of orbitals often changes a share by 10 to 60% of itself, and typically moves a centre by 0.1 eV, or by 0.3 for an early metal's d and 0.7 for a metal's p."}, "notes": ["Our DFT code projects the states on free atoms' orbitals, made orthogonal by Löwdin's method, and our own script averages over energy, so counts and shares are approximate.", "A shell's centre is the mean energy of the middle 80% of its filled states, over all its element's atoms, and its marks are the means around their 10% and 90% points. Its count includes its share of the bonds, so a formally empty shell has one too.", "Energies are from the Fermi level, and states are counted down to −12 eV, or −17 for Al 3p. A shell may have gaps between its marks, so its centre is a mean and needn't be a level. Weight in a distant band can pull a mark far out, and the centre too.", "Densities of states are of both spins, and are converged to about 5%, except beside narrow peaks and in dips. Those at the Fermi level are averaged over about 0.1 eV, so beside a steep edge they take in its tail.", "The rest of the states lies in shells that aren't named, such as most elements' outer s, or in no orbital, as between the atoms. Most metals' empty p shells aren't projected on, so their neighbours' counts and shares take in part of that weight.", "The remaining notes are on the crystal's structure and ground state.", "r²SCAN puts the magnetic metals Cr, Fe and Co too low in energy beside many of their compounds, so one that has been made can seem unstable, most of all where that element is among its competing phases.", "r²SCAN can give a metal moments that are too large, or that the real one lacks, and can choose the wrong order."], "values": {"filled_shells": {"Fe 3d": {"electrons_per_atom": 6.8, "centre_eV": -2.6, "lower_mark_eV": -4.6, "upper_mark_eV": -0.9}, "Al 3p": {"electrons_per_atom": 2.6, "centre_eV": -3.89, "lower_mark_eV": -7.4, "upper_mark_eV": -1.1}}, "states_at_the_fermi_level_per_eV_per_atom": 0.41, "mean_states_per_eV_per_atom_in_ranges_from_the_fermi_level": {"−1.5 to 0 eV": 0.82, "−0.3 to 0 eV": 0.44, "0 to 0.3 eV": 0.42, "0 to 1.5 eV": 0.58}, "shares_at_the_fermi_level_percent": {"Fe 3d": 69, "Al 3p": 17, "the rest": 15}, "states_at_the_fermi_level_per_eV_per_atom_of_its_element": {"Fe 3d": 0.42, "Al 3p": 0.2}}, "structure": {"cell": {"a": 3.019, "c": 8.164}, "sites": [["Fe", "4e", 0, 0, 0.3253], ["Al", "2a", 0, 0, 0]], "relaxed_in": "r²SCAN", "starting_structure": "a calculated one from the Alexandria database"}, "ground_state": {"method": "r²SCAN", "program": "our DFT code", "energy_above_hull_meV_per_atom": 27, "magnetic_order": "ferromagnetic"}, "notes_on_the_results": {"notes": ["Within 1.5 eV of the Fermi level the density of states, per eV and atom and averaged over about 0.1 eV, is highest (2.11) at the lower end of that range. Within 1.5 eV of the Fermi level it is lowest (0.40) at +0.05 eV.", "The remaining notes are on the crystal's structure and ground state.", "The crystal lies 27 meV per atom above another structure of this formula, one from Alexandria in space group P-3m1."]}, "run_times": {"this_property": ["Our DFT code, r²SCAN single point with density of states (3 atoms, 13×13×13 k-mesh, 23×23×23 k-mesh for the density of states, spin-polarised): 14 s on 16 vCPUs (AMD EPYC)."]}}